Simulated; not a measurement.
{"step": "CH2CH* → C2H2* + H*", "face": "RhAl(110)", "about": "Part of a network of reactions for the thermal atomic layer deposition of RhAl on itself. The slab was cut from the crystal at rev-vdW-DF2's lattice (a = 2.990 Å), and is 6.4 Å thick, with its lowest 50% of atoms held and Al and Rh outermost. In rev-vdW-DF2 it had the lowest surface energy of 8 endings of 5 low-index faces that aren't polar, each in its smallest cell, at chemical potentials midway between those of the film's equilibria with its two neighbouring solids. In rev-vdW-DF2's tests of this slab with Cl, CO and an adatom, a finer k-mesh than the energies' moved an energy of adsorption by up to 0.04 eV (2.3%), a wider cell (where the site was the same) by 0.009 eV (0.5%), and more held layers by 0.06 eV (3.7%), where the percentages are of those energies' mean size.", "method": "Plane-wave PAW DFT in our DFT code. rev-vdW-DF2 made the structures and vibrations, from starts that learned potentials proposed, and r²SCAN+rVV10, optB88-vdW and RPBE are single points on those structures. optB88-vdW is close kin to rev-vdW-DF2, so their agreement shows little, and RPBE has no dispersion, so it binds large fragments too weakly. A star marks what is adsorbed. Each fragment is alone in its cell on a clean face, where a film that grows is crowded and rough. Energies are electronic, with no zero-point energy unless they say so. The slab is Al32Rh32, with its lowest 32 atoms held, in a cell of 1.01 nm² by 22.5 Å, with a dipole correction. Its k-mesh is 2×2 shifted for structures and 3×3 for energies, which are extrapolated from a Gaussian smearing of 0.2 eV. Each energy had a search for lower electronic states. rev-vdW-DF2's also tested for a magnet, and the other methods have spin only where it found one. Wavenumbers are with the slab held still, so by the reduced mass the stretch of a bond to one of its atoms is too low, by up to about half where that atom is much the lighter. Reactants and products are each at their lowest found, and apart, from runs that aren't among those timed here. Atoms count as bonded within 1.22 times the sum of their covalent radii plus 0.1 Å, and hollows of different stacking aren't told apart.", "search": "The learned potential PET-MAD began 18 scans and 40 guesses with the bonds half made, and refined the lowest, which it also tried at 24 other places. Another learned potential climbed from 32 copies of the lowest tops. DFT tried 4 of the lowest paths, and a lower one may exist. Moves between sites and conformers are taken to be faster than the step. One calculator jumped between all these structures, which is the likely cause of any warning on its trajectory's energy.", "known_errors": ["Against 15 barriers of small molecules on Ru, Rh, Ir and NiAl, derived from measurements (three are those of functionals that match molecular beams, one of them RPBE), the mean absolute error was 0.41 eV (46% of the mean size) in rev-vdW-DF2, 0.50 (55%) in r²SCAN+rVV10, 0.35 (39%) in optB88-vdW and 0.16 (18%) in RPBE. On average rev-vdW-DF2 put the 7 from the gas 0.56 eV (77%) too low, the 5 splittings on the surface 0.29 eV (31%) too low and the 3 recombinations 0.28 eV (22%) too high. In rev-vdW-DF2, 29 differences between them of over 0.2 eV (0.87 on average) were 58% off, and 86% had the right sign. So rev-vdW-DF2 missed our pass mark (0.2 eV and 25%, with differences under 50% off and 85% right in sign). RPBE met it. Trends between faces are barely tested. No measured case had a halogen, a precursor or a large ligand, or was on Mo or a silicide.", "A random 162 steps were searched again on PET-MAD alone, about three times as hard and from another seed. In rev-vdW-DF2 its top was over 0.1 eV lower (about 14% of a typical barrier) in 24, and that much higher in 11. Only 10 of the lower ones were converged saddles that lead to the products, and those were at most 0.5 eV lower.", "As a test of the program alone, VASP made r²SCAN+rVV10 single points on the same structures for 1099 steps of smaller fragments without spin. Its barriers differed from our DFT code's by a mean 0.004 eV (0.6% of their mean size), and by at most 0.03."], "outcome": "The top is a saddle that was converged on DFT's forces, with a negative curvature along its mode. DFT relaxations from its two sides gave the structures before and after it. Those could stop at 0.05 eV/Å, so either may be a shelf and no true minimum.", "top_above_the_reactants_eV": {"rev-vdW-DF2": 0.69, "r²SCAN+rVV10": 0.7, "optB88-vdW": 0.71, "RPBE": 0.8, "range": "0.11 eV, 15% of their mean size (0.02 eV without RPBE)"}, "reaction_energy_eV": {"rev-vdW-DF2": -0.38, "r²SCAN+rVV10": -0.52, "optB88-vdW": -0.34, "RPBE": -0.27, "range": "0.25 eV, 66% of their mean size (0.18 eV without RPBE)", "signs": "agree"}, "rates": {"about": "By transition-state theory, at kT/h over the highest in free energy of the top and the two sides, with no tunnelling, diffusion or count of equivalent paths. Where two fragments meet, a constant is per site, and is to be multiplied by both coverages. The adsorbate's atoms vibrate harmonically on a rigid slab, with imaginary modes and those under 50 cm⁻¹ raised to that, which understates the entropy of what is loosely bound.", "°C": [200, 300, 400], "forward": {"rev-vdW-DF2_zero_point_change_to_the_top_eV": -0.13, "rev-vdW-DF2_prefactor_over_the_top_at_300_°C_per_s": "5.0e+12", "log10_rate_constant_per_s": {"rev-vdW-DF2": [6.7, 7.8, 8.6], "r²SCAN+rVV10": [6.6, 7.7, 8.5], "optB88-vdW": [6.5, 7.6, 8.4], "RPBE": [5.5, 6.8, 7.7], "range": [1.2, 1.0, 0.9], "range_without_RPBE": [0.2, 0.2, 0.2]}}, "backward": {"rev-vdW-DF2_zero_point_change_to_the_top_eV": 0.01, "rev-vdW-DF2_prefactor_over_the_top_at_300_°C_per_s": "9.0e+12", "log10_rate_constant_per_s": {"rev-vdW-DF2": [1.4, 3.4, 4.9], "r²SCAN+rVV10": [-0.2, 2.1, 3.8], "optB88-vdW": [1.7, 3.7, 5.1], "RPBE": [1.4, 3.4, 4.9], "range": [1.9, 1.6, 1.3], "range_without_RPBE": [1.9, 1.6, 1.3]}}}, "in_rev-vdW-DF2": {"apart": {"CH2CH*": "C to 1 Al and 2 Rh; C to 1 Rh", "C2H2*": "C to 2 Al and 1 Rh (×2)", "H*": "H to 1 Al and 2 Rh"}, "along_the_path": {"before": {"eV_against_the_top_on_the_structures_mesh": -0.47, "parting_C3–H4_Å": 1.09, "bonded": "C to 1 Al and 1 Rh; C to 1 Rh"}, "top": {"eV_against_the_top_on_the_structures_mesh": 0.0, "parting_C3–H4_Å": 1.61, "bonded": "C to 1 Al and 1 Rh; C to 2 Rh; H to 1 Rh"}, "after": {"eV_against_the_top_on_the_structures_mesh": -0.39, "parting_C3–H4_Å": 2.91, "bonded": "C to 1 Al and 1 Rh; C to 2 Rh; H to 1 Al and 2 Rh"}}, "at_the_top": {"bonds_to_the_slab_Å": {"C1–Al(s)": [1.99], "C1–Rh(s)": [2.24], "C3–Rh(s)": [2.13, 2.26], "H4–Rh(s)": [1.63]}, "own_bonds_Å": {"C1–H2": 1.1, "C1–C3": 1.4, "C3–H5": 1.1}, "bader_charge_e": -0.92, "bader_charges_e": {"C1": -0.7, "H2": 0.04, "C3": -0.28, "H4": -0.03, "H5": 0.05}, "work_function_eV": {"clean": 5.05, "with_it": 4.7}, "d_band_centre_of_the_bonded_atoms_when_clean_eV": -1.61, "largest_move_of_a_slab_atom_Å": 0.25, "wavenumbers_cm-1": "741i 235 244 347 458 505 564 776 917 1014 1171 1243 1844 2987 3010", "structure_Å": "C1 0.00 0.00 1.63; H2 -0.26 -0.67 2.47; C3 -0.52 1.30 1.59; H4 0.68 2.37 1.52; H5 -1.12 1.72 2.41; Al(s) 1.32 -0.21 0.15; Rh(s) -1.43 0.10 -0.09; Rh(s) 0.20 2.46 -0.04"}}, "run_times": ["a search for a fragment's poses with the learned potential PET-MAD (69 atoms): 73 s on 16 vCPUs (AMD EPYC).", "a search for a step's saddles with the learned potential PET-MAD (69 atoms): 450 s on 16 vCPUs (AMD EPYC).", "rev-vdW-DF2 search for a saddle and its ends in our DFT code, with the learned potential PET-MAD choosing the steps, 2 runs (69 atoms): 257 to 432 s each on 16 vCPUs (AMD EPYC).", "rev-vdW-DF2 relaxation of a slab in our DFT code (64 atoms): 21 s on 16 vCPUs (AMD EPYC).", "rev-vdW-DF2 single point on a slab in our DFT code, with a search for lower electronic states, 3 runs (64 to 69 atoms): 12 to 286 s each on 16 vCPUs (AMD EPYC, Intel Xeon).", "r²SCAN+rVV10 single point on a slab in our DFT code, with a search for lower electronic states, 2 runs (64 to 69 atoms): 55 to 79 s each on 16 vCPUs (AMD EPYC).", "optB88-vdW single point on a slab in our DFT code, with a search for lower electronic states, 2 runs (64 to 69 atoms): 19 to 41 s each on 16 vCPUs (AMD EPYC).", "RPBE single point on a slab in our DFT code, with a search for lower electronic states, 2 runs (64 to 69 atoms): 16 to 22 s each on 16 vCPUs (AMD EPYC).", "searches for saddles and their ends with a learned potential, and not DFT (69 atoms): 21 s on one shared H100.", "rev-vdW-DF2 force constants of an adsorbate by finite differences in our DFT code (69 atoms): 690 s on 16 vCPUs (Intel Xeon)."]}